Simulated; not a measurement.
{"formula": "TlF3", "space_group": "Im-3", "property": "spin–orbit splittings at the band edges", "method": {"name": "r²SCAN with spin–orbit coupling", "program": "dft", "known_error": "In our tests on 11 semiconductors with no atom heavier than tellurium, r²SCAN's split-off energies were typically 5% under the measured ones (in Carrier and Wei, arXiv:cond-mat/0403409), while its gaps are usually too narrow, and its spin splittings have had only one test against measurement (Sakano et al., arXiv:1205.3005)."}, "notes": ["The bands, and so the gap, were made self-consistent with spin–orbit coupling, with no atom moved.", "The crystal has an inversion, which with time reversal keeps every level twofold, so no band's spins are split.", "The remaining notes are on the crystal's structure and ground state.", "The gap of a halide in r²SCAN is typically 25 to 35% too narrow, by our tests."], "structure": {"cell": {"a": 8.243}, "sites": [["Tl", "8c", 0.25, 0.25, 0.25], ["F", "24g", 0, 0.188, 0.3008]], "relaxed_in": "r²SCAN", "starting_structure": "a calculated one from the Open Quantum Materials Database"}, "values": {"r²SCAN_gap_without_the_coupling_eV": 2.2, "r²SCAN_gap_with_the_coupling_eV": 2.16, "valence_top_at": "H", "conduction_bottom_at": "Γ", "valence_spin_splitting_meV": 0, "valence_spin_splitting_coefficient_α_eV_Å": 0, "conduction_spin_splitting_meV": 0, "conduction_spin_splitting_coefficient_α_eV_Å": 0}, "ground_state": {"method": "r²SCAN", "program": "dft", "energy_above_hull_meV_per_atom": 51, "magnetic_order": "none"}, "notes_on_the_results": {"notes": ["Without the coupling, neither edge is a threefold level that lies clear of the other bands, so no split-off energy is given.", "The remaining notes are on the crystal's structure and ground state.", "The crystal lies 51 meV per atom above another structure of this formula, a measured one (COD 1523805) in space group Pnma."]}, "run_times": {"this_property": ["r²SCAN+SOC single point with band energies (16 atoms, 32 k-points, with a search for the band edges over many further k-points): 12 s on 16 vCPUs (Intel Xeon)."]}}